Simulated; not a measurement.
{"formula": "Cs6H2Br3F", "space_group": "C2/m", "property": "refractive index and optical absorption", "method": {"name": "r²SCAN+rVV10 by independent particles, moved to HSE06's gap, without excitons, local fields, phonons or spin–orbit coupling", "program": "dft", "known_error": "In our tests on 54 crystals with direct gaps over 1.2 eV, it missed the refractive index measured below the gap by 3% on average, while Abbe numbers were about a quarter too high, and absorption near the edge was often only half the measured."}, "notes": ["The onsets rest on HSE06's gap, which is too narrow in such halides, and leave out excitons, which lower a real edge and so take back part of that error. In our tests on five, that gap lay from 1.5 eV under the measured edge of absorption to 0.3 above it.", "Coordinates of k are in the reciprocal axes of the conventional cell.", "The remaining notes are on the crystal's structure and ground state.", "The gap in r²SCAN+rVV10 is typically 20 to 30% too narrow, by our tests."], "structure": {"cell": {"a": 20.683, "b": 4.686, "c": 9.525, "beta": 104.46}, "sites": [["Cs", "4i", 0.1518, 0, 0.598], ["Cs", "4i", 0.1759, 0, 0.0593], ["Cs", "4i", 0.4945, 0, 0.2824], ["H", "4i", 0.3366, 0, 0.1723], ["Br", "2a", 0, 0, 0], ["Br", "4i", 0.3299, 0, 0.6675], ["F", "2c", 0, 0, 0.5]], "relaxed_in": "r²SCAN+rVV10", "starting_structure": "a calculated one from the Alexandria database"}, "values": {"refractive_index_at_long_wavelengths": 1.65, "electronic_permittivity": 2.72, "refractive_index_at_589_nm": 1.68, "refractive_index_at_589_nm_by_polarisation": {"along b": 1.67, "at 50° from a": 1.67, "at 35° from c": 1.69}, "birefringence_at_long_wavelengths": 0.015, "birefringence_at_589_nm": 0.018, "abbe_number": 30, "onset_of_direct_absorption_at_1_per_μm_eV": 4.38, "onset_above_band_gap_eV": 0.13, "onset_of_direct_absorption_at_10_per_μm_eV": 4.76, "direct_absorption_at_589_nm_per_μm": 0, "efficiency_of_an_ideal_solar_cell_0.5_μm_thick_by_direct_absorption_percent": 0.0}, "ground_state": {"method": "r²SCAN+rVV10", "program": "dft", "energy_above_hull_meV_per_atom": 48, "magnetic_order": "none"}, "notes_on_the_results": {"notes": ["Every transition is moved up by 0.74 eV, which makes the least direct gap 4.29 eV, as in HSE06. The band gap in HSE06 is 4.24 eV, and without phonons nothing is absorbed between the two.", "The transition across r²SCAN+rVV10's least direct gap, at the zone-boundary point k = (1, 0, −0.5), is forbidden or nearly so: its Kane energy 2|p|²/m is under 0.01 eV. The first transition at that point whose mean Kane energy is 1 eV or more lies 0.04 eV higher.", "Some polarisation reaches 1 per μm at 4.33 eV, and at 4.64 eV all of them do, a spread of 0.31 eV. The first polarisation lies at 30° from c and the last along b, 90° apart.", "Up to 11 eV, the mean ε₂, smoothed by 0.1 eV, has peaks of 1.1 at 5.4 eV, 2.9 at 7.1 eV, 2.5 at 8.3 eV and 2.2 at 10.1 eV."]}, "run_times": {"this_property": ["HSE06 single point with band energies (12 atoms, 15 k-points, bands at 8 k-points): 17 s on 16 vCPUs (Intel Xeon).", "r²SCAN+rVV10 single point with independent-particle optics (12 atoms, 36 k-points, 118 bands, k·p interpolation between the k-points): 99 s on 4 vCPUs (Intel Xeon).", "r²SCAN+rVV10 single point with independent-particle optics (12 atoms, 36 k-points, 1 k-point for the optics, 35 empty bands): 65 s on 4 vCPUs (Intel Xeon).", "Together these used 15 vCPU-minutes."]}}